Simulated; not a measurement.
{"title": "Selective deposition: a molecule's loss from a full layer of SiMe₃(NMe₂) [(dimethylamino)trimethylsilane] on bare Pt(111), by heat", "notation": "A star marks what is bound to the surface. Where an atom or a bond is called the face's, it may be the layer's.", "scope": "Only a few sorts of loss were searched, and “the by-product” is whatever leaves the layer. The molecule's going back as it came isn't among them. What a scission leaves on the metal wasn't followed further.", "series": [{"series": "Selective deposition: a molecule's loss from a layer of SiMe₃(NMe₂) [(dimethylamino)trimethylsilane] on each surface, by heat", "what_changes": "the surface"}, {"series": "Selective deposition: a molecule's loss from a layer of each inhibitor on bare Pt(111), by heat", "what_changes": "the inhibitor"}], "method": {"slab": "The slab was cut from the bulk crystal, with 4 atomic layers. The lowest 2 are held at the bulk's places. Its pattern was then repeated in a wider cell. It carries a layer of SiC₅H₁₄N from SiMe₃(NMe₂), held by C–Pt and N–Pt bonds (SiMe₃(NMe₂) → SiC₅H₁₄N* + ½ H₂), with 3 in the cell, or 1.8 per nm². Learned potentials proposed that packing, and it's full by our own criterion. For each sort of loss up to three molecules were tried, from the half that the potential finds better held (or the nearest pairs, for a disulfide), and the easiest is given. A weaker one may go sooner, and the last ones later. For this record DFT relaxed all but the 50 held atoms of the slab's 163 (Pt₁₀₀Si₃C₁₅H₄₂N₃), in a periodic cell of 13.88 by 13.88 Å at 120° (1.67 nm²) that is 27.5 Å high.", "dft": "Plane-wave PAW DFT, with a cutoff of 570 eV (around which the plane waves fade out), a 2×2 mesh of k-points shifted from Γ by 0.5 and 0.5 of a step, Gaussian smearing of 0.2 eV and a dipole correction. Structures were converged on r²SCAN+rVV10's own forces, to 0.03 eV/Å unless a doubt says otherwise, by our optimiser, in which a learned potential only chooses the next point. Each energy is then a single point with a search for lower electronic states, magnetic ones included. The values in optB88-vdW, rev-vdW-DF2 and RPBE are such single points on r²SCAN+rVV10's structures, and not those methods' own minima or saddles. RPBE has no dispersion term, so can put a state that dispersion binds, as it does a large adsorbed molecule, far too high.", "search_for_reactions": "The sorts of reaction were chosen by rule, from the molecule's groups and the face's sites. Each was searched with the potential PET-MAD (PET-MAD-S 1.6, learned from r²SCAN without spin), with D3(BJ) added, from many conformers at a few sites of each kind, by climbing from half-made bonds and by driving them. DFT followed the likeliest paths of the likeliest sorts, going by their tops and by how firmly their products are held. A product is its own path's, and a lower one may lie at another site. A saddle has a negative curvature in DFT, and was followed down on both sides. No barrier was searched for between the layer and a path's own start. A lower path, or another reaction altogether, may exist.", "warnings": "The optimiser's points go through the program's interface for dynamics, which can warn of a trajectory's energy whenever the search jumps to an unrelated structure. A real change of electronic state at a given structure shows against its single point, and is then listed as a doubt.", "states": "All of these are r²SCAN+rVV10's, unless a key names another method. An atom's number is its place in the cell, and a bonded neighbour is any atom within about 1.3 times the sum of the covalent radii, which at a saddle can be a mere contact. Energies count from the surface before the step, with any arriving gas far away. An imaginary wavenumber is from DFT's curvature along a direction that the optimiser's model gave, so its size is a lower limit. The dipole is the whole cell's, and is positive where its positive end is on top. Lists of vibrations hold the other atoms still, and so can give a smaller imaginary one. Positions are those of the molecule and the atoms that hold it, with the vacuum along +z."}, "known_errors": ["This method's transition states missed our check against measurements: r²SCAN+rVV10 put 18 of 19, mostly of small molecules on silicon and metals, lower against the gas than experiments do, and was off by 0.38 eV on average (76% of their mean size, or 3.7 decades in a rate at 250 °C), and rev-vdW-DF2 by 0.30 eV (59%). A second check judged r²SCAN+rVV10's mean errors by pass marks that we fixed beforehand. Its measurements are mostly of small molecules, and its desorptions mostly of weakly bound ones, near 200 K. The 55 free-energy barriers to desorption from metals were 22% off, mostly too high, which passes, but is no better than guessing one value for all (rev-vdW-DF2 was 30% off, mostly too low, and misses). Without Au and Ag r²SCAN+rVV10's error is 32%, which would miss. The 31 on bare oxides and graphite were 18% off, which passes (rev-vdW-DF2 was 29% off, and misses). The 20 prefactors of desorption were 1.5 decades off, mostly too high, which only just passes, but is no better than guessing one value for all. The 16 free-energy barriers to a first reaction on metals were 26% off, mostly too low, which misses (rev-vdW-DF2 was 26% off, mostly too low, and misses). The 14 free-energy barriers to a layer's decomposition on metals were 51% off, mostly too high, which misses, and is no better than guessing one value for all (rev-vdW-DF2 was 50% off, and misses). The worst was four times too high, in a perfect layer that left its fragments no free site, and 3 more layers gave no value. The 10 chances that a precursor reacts at a collision were 4.2 decades off, too high in 8, which misses, and is no better than guessing one value for all (rev-vdW-DF2 was 4.0 decades off, too high in 8, and misses). About half of those references are our estimates from the dose that saturates a face, whereas the calculation is for its best site. The 12 chances that H₂ or CH₄ reacts at a collision with a metal were 1.6 decades off, too high in 12, which passes (rev-vdW-DF2 was 1.0 decades off, too high in 10, and passes). The 43 full layers' densities were 27% off, which misses. On metals the outcome was right for 42 of 43 molecules that react on heating, and 18 of 27 that leave whole, which misses. Another 5 of its slowest cases hadn't ended. No rate was checked for a precursor of Mo, Ru or Hf, on a native oxide, or for any precursor on a layer.", "Outside the rates, energies are electronic ones, extrapolated to no smearing, with no zero-point, thermal or entropy terms and no spin–orbit coupling. They hold for this slab and coverage, and the slab's size wasn't varied for this case.", "The layer is one small, perfect patch, and its neighbours' rearranging adds noise to every energy. A molecule beside a gap, a step or an earlier loss may go much sooner. One that has made further bonds to the face or to its neighbours, which this layer leaves out, may go much later.", "These are calculated steps on ideal slabs, and no forecast of whether or where a film grows, even where the methods agree. A rule that we built on such steps called 22 of 50 published cases of selective deposition rightly (44%), where always saying “no selectivity” gets 25."], "doubts": ["Only the scission of one of each molecule's Si–C bonds was searched. Its other bonds may part far sooner.", "Some of these results are doubtful; see the notes after them."], "reactions": [{"sort": "Si–C scission", "equation": "C₅H₁₄NSi* → CH₂* + C₄H₁₂NSi*", "reacting_bonds": {"where_the_path's_search_began": "with the Si brought to a Pt atom bonded to one C and nine Pt, for the second molecule that was tried", "bonds_to_break": ["Si101–C102"], "pairs_that_the_search_drew_together": ["Si101–Pt97"], "bonds_free_to_break_or_stay": ["N114–Pt77"]}, "outcome": "One saddle was found on the path.", "values": [{"quantity": "energy of the highest saddle, from the surface before it", "eV": {"r²SCAN+rVV10": 0.72, "optB88-vdW": 0.8, "rev-vdW-DF2": 0.7, "RPBE": 0.85}, "agreement": "The slab's 3 methods with dispersion agree on the sign, and span 0.10 eV, or 14% of r²SCAN+rVV10's value. RPBE, without dispersion, has the same sign as r²SCAN+rVV10."}, {"quantity": "reaction energy with all the products on the surface, from the surface before it", "eV": {"r²SCAN+rVV10": -0.04, "optB88-vdW": 0.11, "rev-vdW-DF2": 0.02, "RPBE": 0.26}, "agreement": "The slab's 3 methods with dispersion disagree on the sign, and span 0.15 eV, about a value near zero. RPBE, without dispersion, has the opposite sign to r²SCAN+rVV10."}], "states": [{"state": "the path's start", "is": "a minimum", "energy_eV": 0.0, "lengths_Å": {"Si101–C102": 1.85, "Si101–Pt97": 3.28, "N114–Pt77": 2.21}}, {"state": "the saddle", "is": "a saddle", "energy_eV": 0.72, "lengths_Å": {"Si101–C102": 1.97, "Si101–Pt97": 2.62, "N114–Pt77": 2.17}, "imaginary_wavenumber_per_cm": 167, "bonded_neighbours_Å": {"Pt77": "N114 2.17, 9 Pt at 2.75 to 2.93", "Pt97": "C102 2.13, Si101 2.62, 9 Pt at 2.75 to 2.94", "Si101": "N114 1.87, C105 1.87, C109 1.90, C102 1.97, Pt97 2.62", "C102": "H103 1.09, H104 1.10, Si101 1.97, Pt97 2.13, Pt93 2.25", "N114": "C113 1.49, C115 1.49, Si101 1.87, Pt77 2.17"}, "bader_charges_e": {"Pt77": 0.14, "Pt97": -0.07, "Si101": 2.85, "C102": -0.82, "N114": -1.3}, "work_function_eV": 3.58, "dipole_e_Å": 2.07, "other_bonds_since_the_reactants": "Pt93–C102 formed"}, {"state": "the path's end", "is": "a minimum", "energy_eV": -0.04, "lengths_Å": {"Si101–C102": 3.0, "Si101–Pt97": 2.33, "N114–Pt77": 2.15}, "bonded_neighbours_Å": {"Pt77": "N114 2.15, 9 Pt at 2.73 to 2.91", "Pt97": "C102 2.08, Si101 2.33, Pt79 2.83, Pt77 2.83, Pt99 2.84, Pt93 2.86, Pt94 2.86, Pt96 2.90, Pt72 3.03", "Si101": "N114 1.85, C105 1.88, C109 1.89, Pt97 2.33, Pt79 3.00", "C102": "H104 1.09, H103 1.09, Pt93 1.98, Pt97 2.08", "N114": "C115 1.48, C113 1.48, Si101 1.85, Pt77 2.15"}, "bader_charges_e": {"Pt77": 0.13, "Pt97": -0.48, "Si101": 2.73, "C102": -0.16, "N114": -1.31}, "work_function_eV": 3.6, "dipole_e_Å": 2.06, "other_bonds_since_the_reactants": "Pt79–Si101 and Pt93–C102 formed"}], "vibrations_at_its_top": {"method": "r²SCAN+rVV10, harmonic, with imaginary wavenumbers written as negative", "moving_atoms": "C2H5PtSi", "zero_point_energy_less_the_reactants_eV": -0.05, "wavenumbers_per_cm": [3101, 3079, 3063, 3003, 2960, 1453, 1450, 1314, 1255, 912, 843, 785, 747, 682, 649, 504, 467, 459, 331, 268, 217, 204, 158, 116, 105, 96, -159]}, "positions_Å": {"the saddle": "Pt77 1.44 4.04 12.97; Pt93 -2.72 1.63 12.87; Pt97 0.06 1.67 12.94; Si101 0.40 2.20 15.49; C102 -1.28 1.68 14.60; H103 -1.51 0.75 15.12; H104 -1.89 2.52 14.97; C105 1.69 0.89 15.86; C109 -0.35 2.50 17.21; C113 0.42 4.98 15.65; N114 1.22 3.84 15.12; C115 2.55 3.91 15.77", "the path's end": "Pt77 1.47 4.08 12.97; Pt79 2.83 1.60 12.77; Pt93 -2.79 1.61 12.84; Pt97 0.04 1.66 13.26; Si101 1.19 2.19 15.22; C102 -1.65 1.59 14.47; H103 -1.68 0.70 15.09; H104 -1.79 2.49 15.07; C105 2.79 1.40 15.80; C109 0.18 1.95 16.80; C113 0.37 4.82 15.69; N114 1.47 4.01 15.12; C115 2.73 4.49 15.73"}}], "rates": {"about": "Rates are by transition-state theory, from each named method's energies on r²SCAN+rVV10's structures, with a value for each temperature. The spread is the range of the methods' logarithms. rev-vdW-DF2 and optB88-vdW are close kin, so their agreement shows little. Gases are ideal, with their translation, rigid rotation, symmetry number and spin. Calculated vibrations are r²SCAN+rVV10's harmonic ones, of the whole molecule and of the surface's light atoms that it engages. A small imaginary one counts as real, and any under 50 cm⁻¹ is raised to that. Estimated vibrations come from a rule of ours, which turns a gas's rigid motions into soft vibrations and is fitted to calculated ones, so their prefactors are only typical ones. On 919 calculated states, most of them outside that fit, it misses the free energy's thermal part by 12% on average (about 13-fold in a rate at 280 °C), and by far more with bulky ligands, so it's shifted to match a like calculated state where there is one. “At once” marks a constant over kT/h, about 10¹³ s⁻¹, where this theory fails and no spread is given. A reaction's rate is how fast an unreacted site is converted for good, if that were its only reaction. A product can fall back until its by-product leaves, or until a further step uses it up, which is assumed to take a second. Only the time that a site spends unreacted is counted, so a rate can exceed that step's. Tunnelling, other conformers and a weakly bound molecule's free gliding are left out, so the spread isn't the whole error. These are single steps on an ideal face, and not rates of growth.", "celsius": [150, 250, 350, 450], "reactions": [{"equation": "C₅H₁₄NSi* → CH₂* + C₄H₁₂NSi*", "note": "By r²SCAN+rVV10 at 150 °C its product mostly falls back, so its rate rests on the assumed further step, and would be higher if that is quicker, as when its parts move apart on the metal or one of them desorbs.", "vibrations": "calculated and estimated", "over_its_transition_state": {"log10_prefactor_per_second_at_250_C": 12.9, "arrhenius_activation_energy_eV_at_250_C": {"r²SCAN+rVV10": 0.7, "rev-vdW-DF2": 0.68, "optB88-vdW": 0.78}, "log10_rate_constant_per_second": {"r²SCAN+rVV10": [4.6, 6.2, 7.2, 8.0], "rev-vdW-DF2": [4.8, 6.4, 7.4, 8.2], "optB88-vdW": [3.6, 5.4, 6.6, 7.5], "spread": [1.2, 1.0, 0.8, 0.7]}}, "log10_reverse_rate_constant_per_second": {"r²SCAN+rVV10": [3.9, 5.7, 7.0, 7.9], "rev-vdW-DF2": [4.8, 6.5, 7.6, 8.4], "optB88-vdW": [4.7, 6.4, 7.5, 8.4], "spread": [0.9, 0.8, 0.6, 0.5]}, "log10_rate_of_first_reaching_its_product_per_site_per_second": {"r²SCAN+rVV10": [4.6, 6.2, 7.2, 8.0], "rev-vdW-DF2": [4.8, 6.4, 7.4, 8.2], "optB88-vdW": [3.6, 5.4, 6.6, 7.5], "spread": [1.2, 1.0, 0.8, 0.7]}, "log10_rate_per_site_per_second": {"r²SCAN+rVV10": [0.7, 0.5, 0.3, 0.2], "rev-vdW-DF2": [0.0, -0.1, -0.2, -0.2], "optB88-vdW": [-1.1, -1.0, -0.9, -0.9], "spread": [1.8, 1.5, 1.2, 1.1]}}]}, "notes_on_the_results": {"doubts": ["In C₅H₁₄NSi* → CH₂* + C₄H₁₂NSi* nothing was followed to the gas. Its products lie where the path ended, which may be far above their lowest places. So the molecule may decompose nearly as fast as it crosses that top."]}, "run_times": ["r²SCAN+rVV10 relaxation, with the learned potential PET-MAD choosing the steps (163 atoms): 282 s on 16 vCPUs (AMD EPYC).", "r²SCAN+rVV10 single point, with a search for lower electronic states, 4 runs (163 atoms): 2,648 to 6,890 s each on 16 vCPUs (AMD EPYC, Intel Xeon).", "search for the step's paths with the learned potential PET-MAD and D3(BJ) (163 atoms): 2,209 s on 32 vCPUs (AMD EPYC).", "r²SCAN+rVV10 search for saddles and their ends in the DFT code, with the learned potential PET-MAD choosing the steps (163 atoms): 17,772 s on 16 vCPUs (Intel Xeon).", "rev-vdW-DF2 single point, with a search for lower electronic states (163 atoms): 1,378 s on 16 vCPUs (Intel Xeon).", "optB88-vdW single point, with a search for lower electronic states (163 atoms): 1,359 s on 16 vCPUs (Intel Xeon).", "RPBE single point, with a search for lower electronic states (163 atoms): 1,036 s on 16 vCPUs (AMD EPYC).", "rev-vdW-DF2 single points on 2 structures in the DFT code, with a search for lower electronic states (163 atoms): 5,808 s on 16 vCPUs (Intel Xeon).", "optB88-vdW single points on 2 structures in the DFT code, with a search for lower electronic states (163 atoms): 7,440 s on 16 vCPUs (Intel Xeon).", "RPBE single points on 2 structures in the DFT code, with a search for lower electronic states (163 atoms): 7,473 s on 16 vCPUs (Intel Xeon).", "r²SCAN+rVV10 force constants by finite differences in the DFT code, 2 runs (163 atoms): 13,569 to 15,202 s each on 16 vCPUs (Intel Xeon)."]}